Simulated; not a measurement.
{"formula": "Y2SiO4(CO3)", "space_group": "P-1", "property": "vacancy", "of": {"defect": "Y vacancy", "site": ["Y", "2i", 0.2437, 0.3317, 0.3113], "charge": 0}, "method": {"name": "r²SCAN supercell, relaxed in a fixed cell", "program": "dft", "known_error": "In 25 pure metals the vacancy's energy was 0.3 eV from the measured one on average and up to 1.1 eV off, and five vacancies other than O's in compounds with a gap were 0.2 to 1.1 eV too low; no alloy or metallic compound was checked, and of magnetic compounds only two oxides, whose O vacancies were 0.3 and 0.9 eV too high."}, "notes": ["It is in a supercell of 110 atoms that repeats every 10.2 Å.", "In the compound the chemical potential of Y is at most its element's, and wherever it is lower, the vacancy costs less by as much.", "Only the neutral defect was calculated, though in a crystal with a gap a charged one may cost less.", "An element's sites are numbered in the order in which the structure lists them.", "The remaining notes are on the crystal's structure and ground state.", "The gap in r²SCAN is typically 20 to 30% too narrow, by our tests."], "caution": "Some of these results are doubtful; see the notes after them.", "structure": {"cell": {"a": 6.464, "b": 6.579, "c": 6.654, "alpha": 95.62, "beta": 116.35, "gamma": 92.57}, "sites": [["Y", "2i", 0.2437, 0.3317, 0.3113], ["Y", "2i", 0.2489, 0.0858, 0.7983], ["Si", "2i", 0.2365, 0.842, 0.2587], ["C", "2i", 0.3054, 0.5891, 0.7666], ["O", "2i", 0.0204, 0.2483, 0.9377], ["O", "2i", 0.1567, 0.7159, 0.75], ["O", "2i", 0.1679, 0.0161, 0.4114], ["O", "2i", 0.2348, 0.4031, 0.6653], ["O", "2i", 0.3727, 0.6679, 0.4072], ["O", "2i", 0.3862, 0.9667, 0.1591], ["O", "2i", 0.4774, 0.3538, 0.122]], "relaxed_in": "r²SCAN", "starting_structure": "a measured one from the Crystallography Open Database"}, "values": {"formation_energy_with_its_atom_put_in_its_element_eV": 15.02, "the_same_with_no_atom_moved_eV": 16.79, "element_as": "hcp Y (space group P6_3/mmc, ferromagnetic in r²SCAN, unlike the real metal; the moments lower that metal by about 40 meV per Y atom)", "change_of_net_moment_muB": 1.0}, "ground_state": {"method": "r²SCAN", "program": "dft", "energy_above_hull_meV_per_atom": 0, "magnetic_order": "none"}, "notes_on_the_results": {"notes": ["Of the sites that DFT relaxed, the cheapest is Y1.", "Relaxing moves the nearest atoms: 7 O by between 0.07 Å inwards and 0.27 Å outwards. That counts only the distance from the site, and the whole move is up to 2.65 Å. The distances that shorten by 0.4 Å or more, to under 3.6 Å, are 1 C–O from 2.71 to 1.38 Å, 1 O–Y from 4.94 to 2.53 Å, 1 O–O from 2.67 to 1.33 Å, 1 O–Si from 4.22 to 2.60 Å, 1 C–Si from 3.77 to 2.82 Å, 1 O–O from 2.93 to 2.21 Å and 17 more, which may include new bonds. One further C atom moves by 1.0 Å.", "The crystal's gap in r²SCAN is 5.58 eV, and the vacancy leaves 2.0 electrons in it, about 0.4 eV above the valence band, and 1.0 empty states in it, about 1.3 eV above the valence band. Further empty levels lie down to about 0.2 eV under the conduction band.", "Many real oxides, nitrides and halides trap a hole on one or two anions beside a cation's vacancy, and a functional without exact exchange tends to spread it. So such a vacancy's empty levels may lie much deeper in the gap, and nothing here shows that it is a shallow acceptor.", "A learned potential (PET-OMat) gave DFT its first guesses. It also pushed the atoms around this vacancy to look for other minima, and the lowest that it reached in that way wasn't relaxed by DFT. 16 further starting structures for DFT had a new bond between two of the vacancy's anions, or one anion moved into the empty site. One of the second kind gave the lowest form. Also relaxed: Y2 from its first guess, 0.05 eV higher (its largest move is O's 0.41 Å); Y1 from a starting structure with an anion in the empty site, 0.60 eV higher (its largest move is O's 1.79 Å and its shortest new contact is O–O at 1.46 Å); Y2 from a starting structure with an anion in the empty site, 0.71 eV higher (its largest move is O's 2.76 Å, its shortest new contact is O–O at 1.36 Å and its highest filled level lies about 0.4 eV above the valence band); Y1 from its first guess, 0.81 eV higher; Y2 from a starting structure with an anion in the empty site, 0.84 eV higher; Y2 from a starting structure with an anion in the empty site, 1.08 eV higher; Y1 from a starting structure with an anion in the empty site, 1.11 eV higher; Y2 from a starting structure with an anion in the empty site, 1.39 eV higher; Y1 from a starting structure with bonded anions, 1.61 eV higher; Y1 from a starting structure with an anion in the empty site, 1.74 eV higher."]}, "run_times": {"this_property": ["The learned potential PET-OMat, relaxations of a supercell with a vacancy (109 atoms, 2 defect positions): 8.4 min on 16 vCPUs (AMD EPYC).", "r²SCAN relaxation in a fixed cell, 41 runs (8 k-points): from 49 s (109 atoms, 6 steps) to 6.1 min (109 atoms, spin-polarised, 13 steps) on 16 vCPUs (AMD EPYC), summing to 97 min.", "r²SCAN single point, 57 runs: from 9 s (22 atoms, 90 k-points) to 1.9 min (109 atoms, 8 k-points, spin-polarised) on 16 vCPUs, summing to 68 min.", "r²SCAN single point (22 atoms, 40 k-points): 12 s on 4 vCPUs (AMD EPYC).", "Together these used 46 vCPU-hours.", "Its runs, timed or not, include those on the perfect crystal, but not any shared ones behind its element's energy."]}}